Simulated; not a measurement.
{"formula": "Hg3Se2Cl2", "space_group": "I2_13", "property": "point defect", "of": {"defect": "Se on Hg's site"}, "method": {"name": "r²SCAN+rVV10 supercell at one k-point, searched from several starting structures in PBEsol, corrected for its size, and set against HSE06's band edges", "program": "VASP 6.6.1, with our DFT code for the band edges and the permittivity, and pydefect 0.10.1 for the correction"}, "notes": ["Charges from +4 to −2 were calculated, in a supercell of 56 atoms whose images lie 12.8 Å apart. There, at one mean-value k-point, away from Γ, VASP relaxed 27 defect structures with PBEsol, and then, with r²SCAN+rVV10, the best at each charge that the defect held. A relaxation stops, often at its first step in the second functional, once it is predicted to gain under 4 meV more in the first or 8 meV in the second, and that gain is counted. One that runs out of steps may have up to 50 meV left. The size correction (after Kumagai and Oba) uses a static permittivity of 14.2.", "The remaining notes are on the crystal's structure and ground state.", "The gap in r²SCAN+rVV10 is typically 20 to 30% too narrow, by our tests."], "caution": "Some of these results are doubtful; see the notes after them.", "values": {"host_band_gap_eV": 2.89, "stable_charges": [2, 1, 0, -2], "further_charges_may_be_stable": true, "transition_levels": [{"charges": "+2/+1", "above_valence_band_eV": 0.97, "below_conduction_band_eV": 1.91}, {"charges": "+1/0", "above_valence_band_eV": 1.25, "below_conduction_band_eV": 1.63}, {"charges": "0/-2", "above_valence_band_eV": 1.99, "below_conduction_band_eV": 0.9}], "formation_energy_with_fermi_level_at_valence_band_top_eV": {"+2": -0.79, "+1": 0.18, "0": 1.44, "-1": 3.46, "-2": 5.41}, "formation_energy_with_fermi_level_in_mid_gap_eV": 1.44, "growth_for_these_energies": {"favours_the_defect": "most", "chemical_potentials_from_elements_at_0_K_eV": {"Se": 0.0, "Hg": -0.57}, "in_equilibrium_with": ["Cl₂ gas at 1000 K and 1 bar", "elemental Se"]}, "opposite_growth": {"chemical_potentials_from_elements_at_0_K_eV": {"Se": -0.58, "Hg": 0.0}, "in_equilibrium_with": ["elemental Hg", "solid HgCl from the Materials Project"], "adds_to_formation_energy_eV": 1.15}, "unpaired_electrons": {"+2": 0, "+1": 1, "0": 0, "-2": 0}, "capture_of_a_carrier": {"charge_before": 1, "captures": "electron", "zero_phonon_line_eV": 1.63, "relaxation_energy_eV": 0.76, "mean_phonon_energy_meV": 14, "huang_rhys_factor": null, "classical_barrier_to_nonradiative_capture_eV": 0.25, "emission_peak_if_radiative_eV": 0.88, "emission_width_at_300_K_eV": 0.47}}, "structure": {"cell": {"a": 9.058}, "sites": [["Hg", "12b", 0.3084, 0, 0.25], ["Se", "8a", 0.2768, 0.2768, 0.2768], ["Cl", "8a", 0.0189, 0.0189, 0.0189]], "relaxed_in": "r²SCAN+rVV10", "starting_structure": "a measured one from the Crystallography Open Database"}, "ground_state": {"method": "r²SCAN+rVV10", "program": "our DFT code", "energy_above_hull_meV_per_atom": 0, "magnetic_order": "none"}, "notes_on_the_results": {"notes": ["Aligned by the mean electrostatic potential, HSE06's valence-band top lies 0.39 eV below r²SCAN+rVV10's, and its conduction-band bottom 0.28 eV above r²SCAN+rVV10's, whose gap is 2.21 eV with the supercell's settings. These values leave out spin–orbit coupling, which narrows the ground state's gap by 0.02 eV. Unless it is said below, a deep level stays put while those edges move, so its depth changes by that edge's shift.", "The level (0/−2) takes more than one electron at once, but there the charge −1 lies 0.03 eV higher, so near that a negative U isn't shown.", "At a charge of +2, it has 2 Cl at 2.40 Å and 2 Se at 2.46 Å, where Hg had 2 Se at 2.54 Å and 2 Cl at 2.90 Å, and lies 0.9 Å off the site. At a charge of +1, with one unpaired electron and 90% of the atoms' spin on three Se, it has 2 Cl at 2.41 Å and 2 Se at 2.60 to 2.65 Å, where Hg had 2 Se at 2.54 Å and 2 Cl at 2.90 Å, and lies 0.8 Å off the site. At a charge of 0, it has 2 Se at 2.40 to 2.46 Å and 1 Cl at 2.71 Å, where Hg had 2 Se at 2.54 Å and 2 Cl at 2.90 Å (of which 1 Cl is now 3.55 Å away), and lies 1.0 Å off the site, and one Cl atom has moved 0.7 Å away from the defect's site. At a charge of −2, it has 1 Se at 2.32 Å and 1 Hg at 2.49 Å, where Hg had 2 Se at 2.54 Å and 2 Cl at 2.90 Å (of which 1 Se is now 4.44 Å away and 2 Cl are now 3.27 to 4.07 Å away), and lies 1.9 Å off the site, and one Se atom has moved 1.2 Å away from the defect's site.", "At a charge of +1 the defect can capture an electron from the conduction-band bottom, which frees 1.63 eV. The atoms then move, by 17.3 amu^½ Å in mass-weighted distance, and give 0.76 eV to phonons, so the emission peaks at 0.88 eV. Of that relaxation, 0.19 eV is the correction for the cell's size, mostly for the ions' polarisation beyond it. The motion and its forces are only those within the cell. By the forces that set off that motion, the phonons' mean energy is 14 meV, and so the Huang–Rhys factor is 54. That makes the band 0.24 eV wide at half its height in the cold, and 0.47 eV at 300 K. The two states' parabolas cross 0.25 eV up, which is the classical barrier to capture without light. Any error in HSE06's gap passes into these energies. Stiff modes rule the phonons' mean energy, and far softer ones the atoms' motion, so that Huang–Rhys factor can't be trusted. In our tests in GaN, this method's emission peaks were 0.15 to 0.9 eV too low.", "Cl₂ is taken as no richer than at 1000 K and 1 bar, and all else is at 0 K. With the Fermi level less than 0.40 eV above the valence-band top, or less than 0.18 eV below the conduction-band bottom, its energy is below zero, so it would form until it had pushed the Fermi level back.", "Only the nearest neighbours are listed, so longer bonds may be left out. HSE06 often makes so wide a gap too narrow, by a few tenths of an eV or, in the widest, by over 2 eV, so levels may lie further from one edge or both than is given, and one just inside the true gap may be missed. The edges' error also passes into the formation energies of charged states, and of those with a shallow or localised carrier."], "on_the_method": {"known_error": "This sort of defect wasn't checked systematically, but donors' levels deeper than 0.1 eV were 0.4 eV from measured ones on average, and anion vacancies' 0.6 eV; formation energies were 0.5 eV off for Schottky and Frenkel pairs, nearly all in halides, and a like calculation of neutral oxygen vacancies was 0.8 eV off."}}, "run_times": {"this_property": ["Our DFT code, r²SCAN single point, 2 runs (14 atoms): 10 s (3×3×3 k-mesh) and 23 s (5×5×5 k-mesh) on 4 vCPUs (Intel Xeon).", "Our DFT code, r²SCAN single point with band energies, 2 runs (14 atoms, 3×3×3 k-mesh): 20 s (bands at 9 k-points) and 23 s (bands at 22 k-points) on 4 vCPUs (Intel Xeon).", "Our DFT code, HSE06 single point with band energies (14 atoms, 3×3×3 k-mesh, bands at 1 k-point): 30 s on 16 vCPUs (AMD EPYC).", "Our DFT code, r²SCAN single point with band energies (14 atoms, 4×4×4 k-mesh, bands at 4 k-points): 19 s on 4 vCPUs (Intel Xeon).", "Our DFT code, r²SCAN DFPT Γ-point phonons, permittivity and Born charges with their ground state (14 atoms, 4×4×4 k-mesh, further k-points of its own for the field's response): 45 s on 16 vCPUs (AMD EPYC).", "pydefect, finite-size charge corrections, 26 runs: 2 to 3 s each on 4 vCPUs, summing to 60 s.", "Its runs, timed or not, include those on the perfect crystal, and any on an element, but not those behind its hull of competing phases."]}}